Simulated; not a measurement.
{"title": "On GaF₃(01-12) at its fivefold site, BBr₃ hands one Br to one Ga atom, and leaves with one of the surface's halogen atoms", "sort": "barrier of a ligand exchange", "process": "A model of a step in thermal atomic layer etching. Materials and reagents are varied systematically, so this pair needn't be a known or workable etch.", "equation": "F* + BBr₃ → Br* + BFBr₂", "notation": "A star marks what is bound to the surface. Each gas is the one written molecule, though some would condense or form dimers, as those of Al and Ga do strongly.", "surface": "GaF₃(01-12) at its fivefold site. The reacting atom is one of the top Ga atoms, chosen for its low coordination. It starts with 5 F as neighbours, of which no F is terminal. Only paths that hand the ligand to that atom were searched.", "series": [{"series": "On fluorides and fluorinated surfaces, BBr₃ hands one Br to a metal atom, and leaves with one of the surface's halogen atoms", "what_changes": "the surface", "here": "GaF₃(01-12) at its fivefold site"}, {"series": "On surfaces of GaF₃, BBr₃ hands one Br to a metal atom, and leaves with one of the surface's halogen atoms", "what_changes": "the face or the site", "here": "GaF₃(01-12) at its fivefold site"}, {"series": "On the fivefold site of the (01-12) face of a trifluoride of corner-sharing octahedra, BBr₃ hands one Br to a metal atom, and leaves with one of the surface's halogen atoms", "what_changes": "the compound", "here": "GaF₃"}, {"series": "On GaF₃(01-12) at its fivefold site, a reagent hands one Br to one Ga atom, and leaves with one of the surface's halogen atoms", "what_changes": "the reagent", "here": "BBr₃"}, {"series": "On GaF₃(01-12) at its fivefold site, BL₃ hands one L to one Ga atom, and leaves with one of the surface's halogen atoms", "what_changes": "the ligand L", "here": "Br"}], "method": {"slab": "The slab was cut from the crystal, at r²SCAN+rVV10's lattice, as a stoichiometric and nonpolar one whose ending the learned potential PET-MAD chose. Both its sides were relaxed in r²SCAN+rVV10 before its lowest atoms were held. For this record DFT relaxed all but the 56 held atoms of the slab's 192 (Ga₄₈F₁₄₄), in a periodic cell of 14.21 by 14.21 Å at 86° (2.01 nm²) that is 27.5 Å high.", "dft": "Plane-wave PAW DFT, with a cutoff of 570 eV (around which the plane waves fade out), the Γ point alone, Gaussian smearing of 0.02 eV and a dipole correction. Each gas is one molecule in a box, at the same cutoff. Structures were converged on r²SCAN+rVV10's own forces, to 0.03 eV/Å unless a doubt says otherwise, by our optimiser, in which a learned potential only chooses the next point. Each energy is then a single point with a search for lower electronic states, magnetic ones included. The values in HSE06-D3(BJ), rev-vdW-DF2, RPBE and ωB97M-V are such single points on r²SCAN+rVV10's structures, and not those methods' own minima or saddles. RPBE has no dispersion term, so can put a state that dispersion binds, as it does a large adsorbed molecule, far too high.", "search": "Paths were searched with the potential PET-MAD (PET-MAD-S 1.6, learned from r²SCAN without spin), with D3(BJ) added. From 48 choices of reacting atoms it relaxed 228 poses with the bonds half made, tried to climb from 25 of them to saddles, and drove the bonds from 20 other starts, and found 40 paths, repeats included. The choices were of these sorts: B goes to a terminal F that isn't bonded to that Ga atom; B goes to a bridging F of the same Ga atom; B goes to a bridging F that isn't bonded to that Ga atom. 2 of the lowest paths were then tried in DFT. The record gives one that runs downhill from the gas if there is one, and otherwise the lowest, preferring those without side reactions. Each saddle has a negative curvature in DFT, and was followed down on both sides. A lower path, or another reaction altogether, may exist. Where a path's products lie above its saddle, it was ranked mostly by their energy in the potential. The chosen path began with the reagent's centre already on the anion, so DFT also sought the way there, by drawing that bond apart. The potential also searched for deeper bound states, from about 30 starts in which the ligand had already passed.", "zero_point_terms": "They are harmonic, from the vibrations of 16 atoms at and around the reacting bonds, with all the others held.", "warnings": "The optimiser's points go through the program's interface for dynamics, which can warn of a trajectory's energy whenever the search jumps to an unrelated structure. A real change of electronic state at a given structure shows against its single point, and is then listed as a doubt."}, "known_errors": ["This sort missed our check against the temperatures at which chlorosilanes begin to exchange Cl for F on fluoride powders, which tests only an order. Over 14 cases, the path's highest point over the free reagent in r²SCAN+rVV10 put 16 of 22 like pairs (73%) in the measured order, where the mark was 75% and chance gives 50%. No other reagent or sort of surface was tested. Si(CH₃)₄, which doesn't react, lay above SiCl₄ on 5 of the 5 fluorides that have both values, where the mark was 5 of 6. No single step's measured barrier was found.", "A search with twice the effort and another seed led DFT to a highest saddle or a product over 0.1 eV lower in 8 of 28 repeated cases (by up to 1.19 eV), and to another sort of outcome in 3. On bare oxides alone, it found a lower one in 4 of 7. A finer k-mesh changed 14 cases' energies by 0.003 eV on average (0.4% of their mean size), and by at most 0.01.", "Molecules and crystals passed our check of the changes between like cases, against measured or tabulated enthalpies, which include the vibrations that these energies lack. r²SCAN+rVV10's mean errors, with their shares of the enthalpies' mean size, were 0.17 eV (5%) for 19 sublimations of halides, 0.10 eV (9%) for 13 gaseous dimers and adducts, 0.31 eV (33%) for 9 gas reactions that each exchange two to four F for Cl (half of it from InF₃ alone) and 0.33 eV (35%) for 4 reactions that form gaseous acetylacetonates. In the first two groups its values mostly lie above the enthalpies. On r²SCAN+rVV10's structures the four shares were 4, 8, 50 and 52% in HSE06-D3(BJ); 11, 10, 39 and 46% in rev-vdW-DF2; 43, 42, 41 and 53% in RPBE; 4, 5, 35 and 24% in ωB97M-V.", "Energies are electronic ones, extrapolated to no smearing, with no zero-point, thermal or entropy terms and no spin–orbit coupling. They hold for this slab and coverage, and the slab's size wasn't varied for this case."], "doubts": ["Some of these results are doubtful; see the notes after them."], "reacting_bonds": {"site_and_mechanism": "B goes to a terminal F that isn't bonded to that Ga atom", "bonds_to_form": ["Br194–Ga44", "B193–F183"], "bonds_to_break": ["B193–Br194"], "bonds_free_to_break_or_stay": ["F183–Ga45"]}, "outcome": "One saddle was found on the path. This path's largest rise is from the path's start to the products apart. Off this path, a larger rise is the leaving molecule's desorption (with any later settling of the surface), after the exchange, from the most strongly bound state that a separate search found.", "values": [{"quantity": "barrier", "definition": "The energy of the saddle less that of the path's start.", "eV": {"r²SCAN+rVV10": 0.14, "HSE06-D3(BJ)": 0.17, "rev-vdW-DF2": 0.11, "RPBE": 0.04, "ωB97M-V": 0.1}, "agreement": "The slab's 4 methods with dispersion span 0.07 eV, or 50% of r²SCAN+rVV10's value.", "zero_point_term_to_add_eV": {"r²SCAN+rVV10": 0.0}}, {"quantity": "saddle's energy from the gas", "definition": "The energy of the saddle less that of the reactants apart. It's negative where the saddle lies below the gas's level.", "eV": {"r²SCAN+rVV10": -1.16, "HSE06-D3(BJ)": -1.05, "rev-vdW-DF2": -0.89, "RPBE": 0.11, "ωB97M-V": -1.18}, "agreement": "The slab's 4 methods with dispersion agree on the sign, and span 0.29 eV, or 25% of r²SCAN+rVV10's value. RPBE, without dispersion, has the opposite sign to r²SCAN+rVV10.", "zero_point_term_to_add_eV": {"r²SCAN+rVV10": 0.03}}, {"quantity": "reverse barrier", "definition": "The energy of the saddle less that of the path's end.", "eV": {"r²SCAN+rVV10": 0.13, "HSE06-D3(BJ)": 0.08, "rev-vdW-DF2": 0.1, "RPBE": -0.03, "ωB97M-V": 0.11}, "agreement": "The slab's 4 methods with dispersion span 0.05 eV, or 38% of r²SCAN+rVV10's value.", "zero_point_term_to_add_eV": {"r²SCAN+rVV10": -0.01}}, {"quantity": "largest rise", "definition": "Each method's own largest rise from one state to a later one, between the reactants and the products, among the path's states that it calculated. In r²SCAN+rVV10 it's from the path's start to the products apart.", "eV": {"r²SCAN+rVV10": 0.41, "HSE06-D3(BJ)": 0.33, "rev-vdW-DF2": 0.14, "RPBE": 0.14, "ωB97M-V": 0.36}, "agreement": "The slab's 4 methods with dispersion span 0.27 eV, or 66% of r²SCAN+rVV10's value.", "zero_point_term_to_add_eV": {"r²SCAN+rVV10": -0.01}}, {"quantity": "adsorption energy", "definition": "The energy of the path's start less that of the reactants apart. It's negative where the gas binds. That state is a chemically bound adduct, with B193–F183 formed. Only places near the reacting sites were searched.", "eV": {"r²SCAN+rVV10": -1.3, "HSE06-D3(BJ)": -1.22, "rev-vdW-DF2": -1.0, "RPBE": 0.08, "ωB97M-V": -1.28}, "agreement": "The slab's 4 methods with dispersion agree on the sign, and span 0.30 eV, or 23% of r²SCAN+rVV10's value. RPBE, without dispersion, has the opposite sign to r²SCAN+rVV10.", "zero_point_term_to_add_eV": {"r²SCAN+rVV10": 0.02}}, {"quantity": "reaction energy", "definition": "The energy of the products apart less that of the reactants apart. It's negative where the step releases energy. The surface after was relaxed from this path's end, and may not be in its lowest form.", "eV": {"r²SCAN+rVV10": -0.89, "HSE06-D3(BJ)": -0.89, "rev-vdW-DF2": -0.86, "RPBE": -0.56, "ωB97M-V": -0.93}, "agreement": "The slab's 4 methods with dispersion agree on the sign, and span 0.07 eV, or 8% of r²SCAN+rVV10's value. RPBE, without dispersion, has the same sign as r²SCAN+rVV10.", "zero_point_term_to_add_eV": {"r²SCAN+rVV10": 0.01}}, {"quantity": "reaction energy before anything leaves", "definition": "The energy of the path's end less that of the reactants apart.", "eV": {"r²SCAN+rVV10": -1.29, "HSE06-D3(BJ)": -1.13, "rev-vdW-DF2": -0.99, "RPBE": 0.14, "ωB97M-V": -1.29}, "agreement": "The slab's 4 methods with dispersion agree on the sign, and span 0.30 eV, or 23% of r²SCAN+rVV10's value. RPBE, without dispersion, has the opposite sign to r²SCAN+rVV10.", "zero_point_term_to_add_eV": {"r²SCAN+rVV10": 0.04}}, {"quantity": "desorption energy of what leaves", "definition": "The energy of the products apart less that of the path's end. It includes the surface's relaxation afterwards, and no barrier to it was searched for.", "eV": {"r²SCAN+rVV10": 0.4, "HSE06-D3(BJ)": 0.24, "rev-vdW-DF2": 0.14, "RPBE": -0.7, "ωB97M-V": 0.36}, "agreement": "The slab's 4 methods with dispersion agree on the sign, and span 0.26 eV, or 65% of r²SCAN+rVV10's value. RPBE, without dispersion, has the opposite sign to r²SCAN+rVV10.", "zero_point_term_to_add_eV": {"r²SCAN+rVV10": -0.03}}, {"quantity": "energy of the deepest bound state that a separate search found", "definition": "From the reactants apart. The potential proposed it, and DFT relaxed it. The way into it wasn't calculated. In it the exchange is done, and the molecule that is to leave is still adsorbed. It has the bonds Ga34–Br196 2.45, Ga45–Br194 2.29, F181–B193 1.47, F183–B193 1.33, B193–Br195 1.94 and B193–Br196 2.19 Å.", "eV": {"r²SCAN+rVV10": -2.42, "HSE06-D3(BJ)": -2.33, "rev-vdW-DF2": -2.08, "RPBE": -0.93, "ωB97M-V": -2.42}, "agreement": "The slab's 4 methods with dispersion agree on the sign, and span 0.34 eV, or 14% of r²SCAN+rVV10's value. RPBE, without dispersion, has the same sign as r²SCAN+rVV10."}, {"quantity": "rise from that state", "definition": "The energy of the leaving gas and the surface that this state leaves (which is lower than the surface after the step), less that state's. It is the leaving molecule's desorption (with any later settling of the surface), after the exchange, from the most strongly bound state that a separate search found. It matters only if the molecule reaches that state. The other values count from the path's own states.", "eV": {"r²SCAN+rVV10": 1.41, "HSE06-D3(BJ)": 1.27, "rev-vdW-DF2": 1.08, "RPBE": 0.1, "ωB97M-V": 1.34}, "agreement": "The slab's 4 methods with dispersion span 0.33 eV, or 23% of r²SCAN+rVV10's value."}], "rate_constants": {"about": "log₁₀ of rates in s⁻¹ over one saddle at one site, by harmonic transition-state theory. Each takes its method's energies, and r²SCAN+rVV10's quantum vibrations of the atoms that the zero-point terms cover, with those under 50 cm⁻¹ raised to that. The spread is that of the methods with dispersion. It isn't the whole error, since tunnelling, other paths, anharmonic motion and the other atoms' entropy are left out. None is given where a barrier is too low for the theory, or from a molecule that the method binds by under 3kT. They haven't been checked against measurements, and aren't rates of growth or etching.", "tables": [{"of": "From the path's start over the saddle. The molecule can desorb instead, so this doesn't rank gases by how readily they react. The products lie above this saddle, so the whole step can be far slower.", "rates": [{"celsius": 150, "log10_per_second": {"r²SCAN+rVV10": 11.1, "HSE06-D3(BJ)": 10.8, "rev-vdW-DF2": 11.5, "RPBE": null, "ωB97M-V": 11.6}, "spread_in_decades": 0.8}, {"celsius": 250, "log10_per_second": {"r²SCAN+rVV10": 11.4, "HSE06-D3(BJ)": 11.2, "rev-vdW-DF2": 11.8, "RPBE": null, "ωB97M-V": 11.9}, "spread_in_decades": 0.7}, {"celsius": 350, "log10_per_second": {"r²SCAN+rVV10": 11.7, "HSE06-D3(BJ)": 11.5, "rev-vdW-DF2": 12.0, "RPBE": null, "ωB97M-V": 12.0}, "spread_in_decades": 0.5}]}, {"of": "Backwards from the path's end over the saddle. The molecule can desorb instead, so this doesn't rank gases by how readily they react.", "rates": [{"celsius": 150, "log10_per_second": {"r²SCAN+rVV10": 11.0, "HSE06-D3(BJ)": 11.7, "rev-vdW-DF2": null, "RPBE": null, "ωB97M-V": 11.3}}, {"celsius": 250, "log10_per_second": {"r²SCAN+rVV10": 11.3, "HSE06-D3(BJ)": 11.8, "rev-vdW-DF2": null, "RPBE": null, "ωB97M-V": 11.5}}, {"celsius": 350, "log10_per_second": {"r²SCAN+rVV10": 11.5, "HSE06-D3(BJ)": 11.9, "rev-vdW-DF2": null, "RPBE": null, "ωB97M-V": 11.7}}]}]}, "notes": ["The potential also found a route to the products apart with no saddle, whose top it puts at -1.0 eV, so the gas may be able to leave without crossing this one.", "The bond B193–F183 is already made at the path's start, so the reagent is chemically bound there. Any barrier on the way into that adduct is unknown."], "states": {"about": "All of these are r²SCAN+rVV10's, unless a key names another method. An atom's number is its place in the cell, and a bonded neighbour is any atom within about 1.3 times the sum of the covalent radii, which at a saddle can be a mere contact. Energies count from the surface before the step, with any arriving gas far away. An imaginary wavenumber is from DFT's curvature along a direction that the optimiser's model gave, so its size is a lower limit. Stiff vibrations are the harmonic ones above 1300 cm⁻¹, of the atoms around the reacting bonds alone. A slab's gap and edges are those of the whole thin slab at its k-points, surface states and underside included, so they aren't the material's own. Where a molecule has no bound empty level, its LUMO is a state of its box. The dipole is the whole cell's, and is positive where its positive end is on top.", "in_order": [{"state": "the surface before the step", "is": "a minimum", "lengths_Å": {"F183–Ga45": 1.74}, "bonded_neighbours_Å": {"Ga44": "F173 1.83, F96 1.84, F172 1.84, F171 1.85, F175 1.85", "Ga45": "F183 1.74, F174 1.92, F170 1.94, F99 1.94, F175 1.96, F169 1.96", "F183": "Ga45 1.74"}, "bader_charges_e": {"Ga44": 2.23, "Ga45": 2.22, "F183": -0.72}, "gap_eV": {"r²SCAN+rVV10": 4.49, "HSE06-D3(BJ)": 6.03}, "band_edges_from_the_vacuum_eV": {"r²SCAN+rVV10": {"highest_filled": -10.25, "lowest_empty": -5.76}, "HSE06-D3(BJ)": {"highest_filled": -11.43, "lowest_empty": -5.4}}, "dipole_e_Å": 0.0}, {"state": "the arriving gas", "is": "a molecule of BBr₃", "lengths_Å": {"B193–Br194": 1.9}, "bonded_neighbours_Å": {"B193": "Br196 1.90, Br194 1.90, Br195 1.90", "Br194": "B193 1.90"}, "bader_charges_e": {"B193": 1.73, "Br194": -0.58}, "homo_lumo_gap_eV": {"r²SCAN+rVV10": 4.63, "HSE06-D3(BJ)": 5.41}}, {"state": "the path's start", "is": "a minimum", "energy_eV": -1.3, "lengths_Å": {"Br194–Ga44": 2.45, "B193–F183": 1.47, "B193–Br194": 2.18, "F183–Ga45": 1.93}, "bonded_neighbours_Å": {"Ga44": "F96 1.88, F172 1.88, F171 1.89, F173 1.93, F175 1.95, Br194 2.45", "Ga45": "F175 1.85, F170 1.89, F174 1.89, F99 1.89, F169 1.89, F183 1.93", "F183": "B193 1.47, Ga45 1.93", "B193": "F183 1.47, Br195 1.94, Br196 1.94, Br194 2.18", "Br194": "B193 2.18, Ga44 2.45"}, "bader_charges_e": {"Ga44": 2.11, "Ga45": 2.25, "F183": -0.84, "B193": 1.79, "Br194": -0.41, "sum over the atoms from the gas": 0.28}, "gap_eV": {"r²SCAN+rVV10": 2.13, "HSE06-D3(BJ)": 3.04}, "dipole_e_Å": 0.19}, {"state": "the saddle", "is": "a saddle", "energy_eV": -1.16, "lengths_Å": {"Br194–Ga44": 2.33, "B193–F183": 1.37, "B193–Br194": 3.11, "F183–Ga45": 2.08}, "angles_deg": {"B193–Br194–Ga44": 108, "Br194–B193–F183": 78, "Ga45–F183–B193": 152}, "imaginary_wavenumber_per_cm": 18, "bonded_neighbours_Å": {"Ga44": "F172 1.90, F96 1.90, F171 1.91, F173 1.98, F175 2.00, Br194 2.33", "Ga45": "F175 1.82, F169 1.88, F174 1.88, F99 1.88, F170 1.88, F183 2.08", "F183": "B193 1.37, Ga45 2.08", "B193": "F183 1.37, Br195 1.87, Br196 1.89", "Br194": "Ga44 2.33"}, "bader_charges_e": {"Ga44": 2.06, "Ga45": 2.25, "F183": -0.86, "B193": 1.99, "Br194": -0.5}, "gap_eV": {"r²SCAN+rVV10": 2.54, "HSE06-D3(BJ)": 3.47}, "dipole_e_Å": 0.68}, {"state": "the path's end", "is": "a minimum", "energy_eV": -1.29, "lengths_Å": {"Br194–Ga44": 2.31, "B193–F183": 1.35, "B193–Br194": 3.68, "F183–Ga45": 2.14}, "bonded_neighbours_Å": {"Ga44": "F172 1.90, F96 1.91, F171 1.92, F173 1.98, F175 2.01, Br194 2.31", "Ga45": "F175 1.82, F169 1.86, F99 1.87, F174 1.88, F170 1.89, F183 2.14", "F183": "B193 1.35, Ga45 2.14", "B193": "F183 1.35, Br195 1.86, Br196 1.91", "Br194": "Ga44 2.31"}, "bader_charges_e": {"Ga44": 2.05, "Ga45": 2.24, "F183": -0.86, "B193": 2.0, "Br194": -0.51}, "gap_eV": {"r²SCAN+rVV10": 2.39, "HSE06-D3(BJ)": 3.33}, "dipole_e_Å": 0.92, "other_bonds_since_the_reactants": "Ga16–Br196 formed"}, {"state": "the surface after the step", "is": "a minimum", "lengths_Å": {"Br194–Ga44": 2.75}, "bonded_neighbours_Å": {"Ga44": "F96 1.86, F171 1.86, F172 1.88, F175 1.90, F173 1.91, Br194 2.75", "Ga45": "F174 1.91, F175 1.92, F99 1.93, F170 1.95, F169 1.96, Br194 2.41", "Br194": "Ga45 2.41, Ga44 2.75"}, "bader_charges_e": {"Ga44": 2.16, "Ga45": 2.08, "Br194": -0.45}, "gap_eV": {"r²SCAN+rVV10": 3.53, "HSE06-D3(BJ)": 4.51}, "band_edges_from_the_vacuum_eV": {"r²SCAN+rVV10": {"highest_filled": -9.0, "lowest_empty": -5.47}, "HSE06-D3(BJ)": {"highest_filled": -9.62, "lowest_empty": -5.11}}, "dipole_e_Å": 0.37, "other_bonds_since_the_reactants": "Ga45–Br194 formed"}, {"state": "the leaving gas", "is": "a molecule of BBr₂F", "lengths_Å": {"B193–F183": 1.31}, "stiff_vibrations_per_cm": [1315], "bonded_neighbours_Å": {"F183": "B193 1.31", "B193": "F183 1.31, Br195 1.90, Br196 1.90"}, "bader_charges_e": {"F183": -0.84, "B193": 2.03}, "homo_lumo_gap_eV": {"r²SCAN+rVV10": 5.66, "HSE06-D3(BJ)": 6.46}}]}, "structures": {"about": "Positions in Å of the reacting groups and the atoms that hold them, with the vacuum along +z. The minima and saddles are r²SCAN+rVV10's. The slab is periodic in its plane, so two bonded atoms may be printed a cell apart.", "the path's start": "Ga16 -2.65 4.24 14.73; Ga44 1.21 7.72 14.99; Ga45 1.03 4.13 14.98; F96 -0.59 7.30 15.30; F99 -0.80 4.53 14.73; F169 1.25 3.58 13.18; F170 0.55 2.37 15.45; F171 2.99 8.06 14.46; F172 0.93 9.53 15.38; F173 0.72 8.05 13.15; F174 2.85 3.76 15.36; F175 1.49 5.85 14.49; F183 0.87 4.51 16.86; B193 0.67 5.44 17.98; Br194 1.76 7.22 17.33; Br195 1.66 4.82 19.52; Br196 -1.23 5.79 18.19", "the saddle": "Ga16 -2.64 4.23 14.75; Ga44 1.22 7.72 15.09; Ga45 1.05 4.10 14.93; F96 -0.62 7.27 15.28; F99 -0.78 4.52 14.77; F169 1.27 3.55 13.15; F170 0.55 2.35 15.43; F171 3.00 8.07 14.46; F172 0.87 9.57 15.32; F173 0.74 8.01 13.19; F174 2.84 3.75 15.38; F175 1.49 5.82 14.53; F183 0.90 4.29 17.00; B193 0.24 4.65 18.14; Br194 1.67 7.30 17.33; Br195 1.18 4.53 19.75; Br196 -1.62 4.93 18.00", "the path's end": "Ga16 -2.61 4.21 14.81; Ga44 1.26 7.74 15.09; Ga45 1.05 4.13 14.85; F96 -0.58 7.26 15.29; F99 -0.75 4.54 14.59; F169 1.32 3.53 13.11; F170 0.54 2.40 15.43; F171 3.02 8.11 14.43; F172 0.86 9.58 15.30; F173 0.75 8.02 13.19; F174 2.81 3.80 15.43; F175 1.53 5.84 14.50; F183 0.63 4.48 16.92; B193 -0.24 4.35 17.94; Br194 1.78 7.36 17.30; Br195 0.35 4.58 19.69; Br196 -2.02 3.79 17.54", "the deeper bound state": "Ga34 4.53 4.17 14.98; Ga44 1.16 7.81 14.66; Ga45 0.92 4.26 15.13; F96 -0.50 7.38 15.34; F99 -0.85 4.61 14.39; F169 1.20 3.68 13.25; F170 0.45 2.36 15.40; F171 2.95 8.17 14.42; F172 1.01 9.48 15.45; F173 0.58 8.22 12.98; F174 2.72 3.74 15.26; F175 1.52 6.01 14.47; F181 4.21 0.95 16.88; F183 2.47 2.26 17.54; B193 3.74 1.97 17.83; Br194 0.40 4.91 17.26; Br195 4.20 1.47 19.64; Br196 5.01 3.68 17.33"}, "notes_on_the_results": {"doubts": ["At the saddle none of the step's own bonds is clearly forming or breaking: each is either well beyond a bond's length or little changed by the unstable mode, in which Br196 moves most. So it's either a very loose saddle or that of another motion on the way, such as a group's turning. Values that rest on it are this path's, and a better path may lie lower.", "The scan of the way into the adduct rose to about the highest given state's energy or above, and the way in from beyond its end wasn't calculated. So a higher saddle further out isn't ruled out."]}, "run_times": ["search for a molecule's low forms with the learned potential OrbMol-v2, 2 runs (4 atoms): 11 to 13 s each on 8 vCPUs (AMD EPYC).", "search for the step's paths with the learned potential PET-MAD and D3(BJ) (196 atoms): 5,558 s on 16 vCPUs (AMD EPYC).", "r²SCAN+rVV10 relaxation, with the learned potential PET-MAD choosing the steps, 12 runs (192 to 196 atoms): 59 to 781 s each on 16 vCPUs (AMD EPYC, Intel Xeon).", "r²SCAN+rVV10 single point, with a search for lower electronic states, 15 runs (192 to 196 atoms): 102 to 448 s each on 16 vCPUs (AMD EPYC, AMD EPYC 9755, Intel Xeon, Intel Xeon 6975P-C, Intel Xeon Platinum 8488C).", "r²SCAN+rVV10 relaxation of a molecule in the DFT code, with the learned potential PET-MAD choosing the steps, 3 runs (4 atoms): 14 to 155 s each on 8 vCPUs (AMD EPYC, Intel Xeon).", "r²SCAN+rVV10 single point of a molecule in the DFT code, with a search for lower electronic states, 5 runs (4 atoms): 17 to 129 s each on 8 vCPUs (AMD EPYC, Intel Xeon).", "r²SCAN+rVV10 search for saddles and their ends in the DFT code, with the learned potential PET-MAD choosing the steps, 2 runs (196 atoms): 1,100 to 3,043 s each on 16 vCPUs (Intel Xeon).", "rev-vdW-DF2 single point of a molecule in the DFT code, with a search for lower electronic states, 4 runs (4 atoms): 21 to 47 s each on 8 vCPUs (AMD EPYC, Intel Xeon).", "RPBE single point of a molecule in the DFT code, with a search for lower electronic states, 4 runs (4 atoms): 10 to 20 s each on 8 vCPUs (AMD EPYC).", "HSE06-D3(BJ) single point of a molecule in the DFT code, with a search for lower electronic states, 3 runs (4 atoms): 32 to 46 s each on 8 vCPUs (AMD EPYC, Intel Xeon).", "ωB97M-V single point of a molecule in the DFT code, with a search for lower electronic states, 3 runs (4 atoms): 97 to 163 s each on 8 vCPUs (AMD EPYC, Intel Xeon).", "rev-vdW-DF2 single point, with a search for lower electronic states, 5 runs (192 to 196 atoms): 66 to 314 s each on 16 vCPUs (AMD EPYC, Intel Xeon, Intel Xeon Platinum 8488C).", "RPBE single point, with a search for lower electronic states, 5 runs (192 to 196 atoms): 50 to 265 s each on 16 vCPUs (AMD EPYC, Intel Xeon).", "HSE06-D3(BJ) single point, with a search for lower electronic states, 2 runs (192 atoms): 19 to 21 s each on one H200.", "ωB97M-V single point, with a search for lower electronic states, 2 runs (192 atoms): 53 to 58 s each on one H200.", "rev-vdW-DF2 single points on 4 structures in the DFT code, with a search for lower electronic states (196 atoms): 1,010 s on 16 vCPUs (Intel Xeon).", "RPBE single points on 4 structures in the DFT code, with a search for lower electronic states (196 atoms): 590 s on 16 vCPUs (Intel Xeon).", "HSE06-D3(BJ) single points on 4 structures in the DFT code, with a search for lower electronic states (196 atoms): 97 s on one H100.", "ωB97M-V single points on 4 structures in the DFT code, with a search for lower electronic states (196 atoms): 239 s on one H100.", "r²SCAN+rVV10 force constants by finite differences in the DFT code, 5 runs (192 to 196 atoms): 988 to 3,261 s each on 16 vCPUs (AMD EPYC, Intel Xeon, Intel Xeon 6975P-C).", "r²SCAN+rVV10 force constants by finite differences in the DFT code, 2 runs (4 atoms): 142 to 146 s each on 8 vCPUs (AMD EPYC, Intel Xeon).", "search for bound states with the learned potential PET-MAD and D3(BJ) (196 atoms): 471 s on 16 vCPUs (Intel Xeon).", "HSE06-D3(BJ) single point, with a search for lower electronic states, 2 runs (192 to 196 atoms): 25 to 27 s each on one H100.", "ωB97M-V single point, with a search for lower electronic states, 3 runs (192 to 196 atoms): 56 to 67 s each on one H100.", "search for low forms with the learned potential PET-MAD and D3(BJ) (192 atoms): 3,635 s on 16 vCPUs (AMD EPYC).", "HSE06-D3(BJ) single point, with a search for lower electronic states (192 atoms): 1,673 s on 16 vCPUs (Intel Xeon).", "a run of the DFT code that needed more memory (192 atoms): 1,976 s on 16 vCPUs (AMD EPYC).", "r²SCAN+rVV10 relaxation of a molecule in the DFT code, with the learned potential OrbMol-v2 choosing the steps, 2 runs (4 atoms): 14 to 15 s each on 16 vCPUs (AMD EPYC).", "HSE06-D3(BJ) single point of a molecule in the DFT code, with a search for lower electronic states (4 atoms): 11 s on one H200.", "ωB97M-V single point of a molecule in the DFT code, with a search for lower electronic states (4 atoms): 12 s on one H200."]}